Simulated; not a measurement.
{"material": "amorphous Hf₆₁Nb₃₄Si₅ oxide", "nominal_atomic_percent": {"Hf": 19.24, "Nb": 10.73, "O": 68.45, "Si": 1.58}, "how_its_cells_were_made": "The learned potential PET-MAD-S 1.6 cooled 6 melts of about 100 atoms (starting temperature 4200 to 4500 K) at 92 to 99 K/ps, with its pressure corrected to DFT's, to 45% of their starting temperature, and then to 300 K in a few ps. VASP, in r²SCAN+rVV10 without spin, then relaxed each glass's atoms and volume at 0 K. Springs kept the hot anions from pairing. So fast a quench leaves more disorder than a real glass has, and the composition may really crystallise or unmix.", "cell": "Number 2 of 6. One cell's values scatter about the glass's.", "atoms_in_the_cell": {"Hf": 19, "Nb": 12, "O": 70, "Si": 1}, "structure": {"method": "A learned potential's quench, last relaxed in r²SCAN+rVV10 by our DFT code.", "cubic_cell_side_angstrom": 11.19, "positions_angstrom": {"Hf": [[0.02, 7.38, 6.26], [8.26, 6.68, 5.03], [7.88, 1.09, 9.65], [0.8, 10.1, 2.3], [6.42, 9.1, 3.94], [4.32, 0.43, 5.86], [0.48, 1.41, 9.47], [4.97, 5.97, 6.03], [9.6, 10.15, 8.25], [4.91, 6.36, 2.92], [3.11, 2.98, 7.34], [1.06, 10.96, 6.18], [3.42, 8.64, 7.31], [6.73, 9.55, 7.1], [6.22, 2.55, 0.49], [9.6, 9.84, 4.68], [1.28, 9.3, 9.81], [4.19, 0.51, 9.19], [2.75, 8.46, 4.14]], "Nb": [[10.69, 4.91, 3.52], [2.45, 6.07, 9.04], [8.75, 4.7, 0.02], [10.85, 2.18, 1.7], [8.02, 6.33, 8.3], [11.16, 4.35, 7.12], [4.41, 10.77, 1.39], [9.07, 1.62, 6.18], [1.52, 7.02, 1.24], [8.2, 10.69, 1.77], [5.38, 5.47, 11.1], [6.11, 2.89, 4.16]], "O": [[1.04, 8.83, 0.63], [9.94, 3.31, 6.04], [6.69, 2.55, 2.51], [10.67, 9.37, 6.53], [1.3, 6.47, 10.61], [0.49, 5.72, 2.13], [5.52, 4.67, 4.18], [0.01, 3.15, 3.4], [1.21, 8.07, 2.94], [9.23, 5.28, 9.36], [0.9, 0.88, 2.1], [1.95, 10.13, 7.88], [2.69, 4.29, 8.85], [7.04, 5.83, 6.69], [3.22, 9.95, 5.53], [4.62, 8.52, 3.32], [4.59, 1.38, 1.23], [10.02, 7.76, 4.65], [0.75, 6.12, 7.81], [1.29, 11.11, 10.47], [8.87, 5.21, 3.82], [6.28, 6.95, 4.43], [7.07, 4.54, 0.84], [4.67, 4.89, 1.58], [0.86, 10.04, 4.34], [7.93, 10.68, 3.67], [7.54, 2.23, 5.22], [8.08, 9.12, 0.66], [10.74, 8.82, 9.13], [8.4, 1.88, 7.88], [2.54, 1.67, 8.95], [9.36, 1.15, 1.82], [3.25, 6.98, 1.71], [7.83, 8.69, 5.46], [5.36, 8.03, 6.76], [3.62, 6.56, 4.53], [6.11, 10.22, 2.12], [4.09, 10.34, 10.81], [0.17, 2.46, 11.13], [5.19, 3.77, 10.42], [2.94, 10.26, 2.44], [4.76, 10.26, 7.84], [9.53, 6.14, 6.75], [6.21, 7.07, 1.25], [3.96, 6.24, 10.25], [1.9, 7.95, 5.98], [6.74, 6.13, 9.64], [7.53, 10.5, 8.74], [8.76, 6.55, 0.68], [10.95, 0.56, 7.63], [8.06, 2.93, 10.55], [10.39, 0.58, 5.13], [2.42, 1.26, 6.1], [5.8, 1.35, 9.9], [9.75, 0.34, 9.82], [8.18, 8.19, 8.05], [9.83, 4.06, 1.37], [5.91, 10.44, 5.41], [4.67, 1.57, 7.44], [1.51, 3.76, 6.37], [4.73, 1.7, 4.38], [7.34, 0.66, 0.51], [8.51, 10.8, 6.45], [10.0, 9.97, 2.52], [11.16, 3.27, 8.56], [3.52, 6.5, 7.43], [4.51, 4.13, 6.58], [7.96, 7.99, 2.93], [0.26, 5.6, 5.06], [2.77, 8.15, 9.14]], "Si": [[7.76, 7.65, 1.35]]}}, "density": {"method": "The volume that VASP's r²SCAN+rVV10 gave after the learned potential's quench.", "known_error": "It was 4% from the measured density (root mean square) in 45 oxide glasses and dense films.", "g_per_cm3": 6.7}, "thermal_conductivity": {"method": "Calculated by the harmonic theory of Allen and Feldman, in r²SCAN+rVV10 without spin, by our plane-wave PAW DFT code. That relaxed the cell's atoms again at its volume, to 0.003 eV/Å, and found its force constants by perturbation theory, at 500 eV and Γ. They were interpolated to 4×4×4 wavevectors, with the long-ranged forces of the Born charges. A mode's diffusivity sums its couplings to the others by the heat flux, and we gave that sum's delta function a Gaussian's standard deviation of 1.1 meV, which is four spacings of the lower half of the modes. The modes have Bose–Einstein statistics, and the structure is frozen at every temperature. Anharmonicity, the long free paths of sound waves, any electrons' heat and a film's interfaces are left out.", "known_error": "It usually reads low, and it failed its check on films. For about 55 bulk oxide glasses at room temperature, it gave a median 0.8 of the measured value, and 0.65 to 1.1 for eight in ten. About a quarter of those were measured as diffusivities, which we multiplied by our own heat capacities. For 19 oxide and nitride films the median was 0.8 too, but that range was 0.5 to 1.6, and it predicted the changes between one laboratory's films no better than assuming none. In–Zn and In–Ga–Zn oxides read 0.45 to 0.75, and no oxide of Hf or Zr could be checked. Other temperatures are nearly unchecked, and the cold values can be much lower still, as Si₃N₄'s was at 100 K.", "at_300_k_w_per_m_k": 0.718, "along_x_y_and_z_at_300_k_w_per_m_k": [0.725, 0.691, 0.739], "by_temperature_w_per_m_k": {"100 K": 0.361, "150 K": 0.491, "200 K": 0.589, "250 K": 0.663, "300 K": 0.718, "400 K": 0.791, "500 K": 0.834, "600 K": 0.86}}, "dielectric_response": {"method": "Perturbation theory in r²SCAN+rVV10 by our DFT code, on a shifted 2×2×2 mesh, with the ions' part from the harmonic modes at Γ. One soft mode can dominate that part in a cell.", "known_error": "These weren't themselves checked against measurements. In 356 oxide cells both constants were a median 2% above those of a method in VASP, whose static constant erred by about 25% against measured oxides. That one was 1.6 to 1.8 times too high for five of nine films with much La or Zr, and only 0.4 to 0.6 of the four highest measured constants, those of Nb₂O₅, SrTa₂O₆, LaLuO₃ and a bismuth borate.", "electronic_dielectric_constant": 4.2, "static_dielectric_constant": 17.2, "mean_born_charges_e": {"Hf": 5.1, "Nb": 5.81, "O": -2.43, "Si": 3.69}}, "run_times": ["r²SCAN+rVV10 relaxation, perturbation theory with a field and Allen–Feldman sums in our DFT code (102 atoms): 908 s on 16 vCPUs (AMD EPYC)."]}